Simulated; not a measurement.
{"formula": "Mo2Se3S", "space_group": "P3m1", "property": "Seebeck coefficient against doping and temperature", "of": {"carriers": "holes"}, "method": {"name": "Boltzmann equation at a constant relaxation time, on HSE06's bands with spin–orbit coupling, as our own script fitted them to its levels and r²SCAN's", "program": "The DFT code and BoltzTraP2 26.3.1", "known_error": "In our tests on 16 doped crystals with gaps under 1 eV in r²SCAN, it missed 66 measured coefficients by 20 μV/K in the median, and nine in ten by under 70. Our checks add no k-points between the lines that a note describes, so a value can occasionally be off by several times what they show, above all where many bands cross near an edge, as in a supercell."}, "notes": ["Each mass is that of one parabolic band with as many holes and the same conductivity or Seebeck coefficient.", "While one sign of carrier conducts, the coefficient depends on how the relaxation time changes with energy, and not on its length. The second set of values has scattering in proportion to the density of states, which in doped crystals missed measurements by more, nearly always falling short, and sometimes had the wrong sign.", "Doping only moves the Fermi level in the static crystal's bands, which is crude at 10²¹ per cm³. Phonon drag and polarons are left out, and whether the crystal can be so doped or so heated isn't calculated."], "caution": "Some of these results are doubtful; see the notes after them.", "values": {"net_doping_per_cm3": [1e+18, 1e+19, 1e+20, 1e+21], "seebeck_coefficient_microvolt_per_K": {"300 K": [473, 278, 111, 33], "600 K": [574, 377, 194, 71], "900 K": [623, 442, 252, 107]}, "seebeck_coefficient_with_scattering_by_density_of_states_microvolt_per_K": {"300 K": [424, 230, 67, 16], "600 K": [511, 314, 133, 28], "900 K": [559, 370, 182, 44]}, "seebeck_coefficient_by_axis_microvolt_per_K": {"a": {"300 K": [478, 284, 119, 33], "600 K": [585, 388, 205, 69], "900 K": [633, 451, 260, 104]}, "c": {"300 K": [455, 259, 71, 37], "600 K": [512, 313, 115, 140], "900 K": [550, 365, 174, 176]}}, "conductivity_over_relaxation_time_1e18_per_ohm_m_s": {"300 K": [0.033, 0.33, 3.1, 25], "600 K": [0.03, 0.3, 2.9, 25], "900 K": [0.028, 0.28, 2.7, 24]}, "conductivity_over_relaxation_time_by_axis_1e18_per_ohm_m_s": {"a": {"300 K": [0.039, 0.39, 3.8, 37], "600 K": [0.038, 0.38, 3.8, 36], "900 K": [0.038, 0.37, 3.7, 34]}, "c": {"300 K": [0.021, 0.21, 1.6, 1.1], "600 K": [0.014, 0.14, 1.1, 2.2], "900 K": [0.0095, 0.092, 0.76, 3.3]}}, "undoped_seebeck_coefficient_microvolt_per_K": {"600 K": -191, "900 K": -117}, "undoped_seebeck_coefficient_with_scattering_by_density_of_states_microvolt_per_K": {"600 K": 138, "900 K": 139}, "undoped_seebeck_coefficient_by_axis_microvolt_per_K": {"a": {"600 K": -258, "900 K": -117}, "c": {"600 K": 488, "900 K": -124}}, "undoped_conductivity_over_relaxation_time_1e18_per_ohm_m_s": {"600 K": 6.2e-05, "900 K": 0.0053}, "undoped_conductivity_over_relaxation_time_by_axis_1e18_per_ohm_m_s": {"a": {"600 K": 8.5e-05, "900 K": 0.0071}, "c": {"600 K": 1.7e-05, "900 K": 0.0016}}, "undoped_carriers_of_each_sign_per_cm3": {"600 K": 890000000000000.0, "900 K": 8.5e+16}, "fermi_level_below_the_valence_band_top_eV": {"300 K": [-0.08, -0.01, 0.08, 0.33], "600 K": [-0.21, -0.09, 0.05, 0.32], "900 K": [-0.37, -0.19, 0.0, 0.3]}, "conductivity_mass_in_electron_masses": {"300 K": [0.86, 0.87, 0.92, 1.1], "600 K": [0.94, 0.94, 0.98, 1.1], "900 K": [1.0, 1.0, 1.0, 1.2]}, "seebeck_mass_in_electron_masses": {"300 K": [0.86, 0.86, 0.88, 1.1], "600 K": [0.93, 0.94, 0.98, 1.2], "900 K": [1.0, 1.0, 1.1, 1.3]}, "highest_power_factor_over_relaxation_time_1e10_W_per_m_K2_s": {"300 K": 4.2, "600 K": 13, "900 K": 28}, "doping_at_that_power_factor_per_cm3": {"300 K": 4e+20, "600 K": 4e+20, "900 K": 1e+21}, "seebeck_coefficient_at_that_power_factor_microvolt_per_K": {"300 K": 61, "600 K": 106, "900 K": 107}, "with_a_coefficient_of_at_least_100_microvolt_per_K": {"highest_power_factor_over_relaxation_time_1e10_W_per_m_K2_s": {"300 K": 3.8}, "doping_at_that_power_factor_per_cm3": {"300 K": 7e+19}, "seebeck_coefficient_at_that_power_factor_microvolt_per_K": {"300 K": 136}}, "gap_of_these_bands_eV": 1.19}, "structure": {"cell": {"a": 3.271, "c": 12.923}, "sites": [["Mo", "1a", 0, 0, 0], ["Mo", "1b", "1/3", "2/3", 0.4902], ["Se", "1a", 0, 0, 0.361], ["Se", "1a", 0, 0, 0.6193], ["Se", "1b", "1/3", "2/3", 0.8699], ["S", "1b", "1/3", "2/3", 0.117]], "relaxed_in": "r²SCAN+rVV10", "starting_structure": "a calculated one from the Open Quantum Materials Database"}, "ground_state": {"method": "r²SCAN+rVV10", "program": "dft", "energy_above_hull_meV_per_atom": 7, "magnetic_order": "none"}, "notes_on_the_results": {"notes": ["The bands are r²SCAN's, corrected by a fit to HSE06's own levels at 52 k-points. Near the edges the fit misses a point that is left out of it by about 5 meV, on average.", "The bands have a gap of 1.19 eV, against a gap of 0.84 eV in r²SCAN with spin–orbit coupling.", "The sums count the calculated bands' states within 1.2 eV of the band edges, with BoltzTraP2's limit on the Fermi function's argument (fd._FD_XMAX) set to 60. For the second set, our script finds the mean squared velocity at each energy in bins of 0.005 meV, on up to eight randomly shifted k-meshes.", "BoltzTraP2 interpolated the bands from 351 k-points that symmetry leaves distinct, and misses further points near the edges by about 7 meV. The crystal's lattice planes lie up to 12.9 Å apart, so each k-point near a band edge was put on a line of 12 across the zone, at right angles to those planes. As a check, the sums were repeated with lines of half as many, and with a Fourier series that is smoother from one line to the next, each time with other random shifts. That changes the given tables of Seebeck coefficients and conductivities by 2% or less, with a coefficient's size taken as at least 86 μV/K and at most 500.", "The undoped crystal's own electrons and holes change the coefficient by 10 μV/K or more up to 10¹⁸ per cm³ at 900 K, and the second set's often at heavier doping and lower temperature too. Those values hang on the gap, and on giving electrons and holes the same relaxation time.", "The undoped values hang on the gap, and the coefficient above all on the assumption that electrons and holes have the same relaxation time. At 600 and 900 K the two sets disagree even in its sign, so the bands alone don't settle it. At 600 and 900 K they hold only for a perfect crystal, since a real one's defects can outnumber so few carriers. At 300 K so few carriers cross the gap that they aren't given.", "The values without an axis are for grains of all orientations side by side. It can conduct under 5% as well along c as it does at best, so the coefficient there is of little use, and a few carriers of the other sign can set it.", "The highest power factor is sought among the dopings of 10¹⁷ to 10²¹ per cm³ that give the coefficient the carriers' own sign, and leave the Fermi level within 0.5 eV of the gap. At 900 K it is still rising at one of those limits. At 300 K its coefficient is under 100 μV/K in size, so the carriers' own conduction of heat would leave a poor thermoelectric.", "The remaining notes are on the crystal's structure and ground state.", "At its size, the gap in r²SCAN+rVV10 is typically 20 to 40% too narrow, by our tests, and can be under half the real one."]}, "run_times": {"this_property": ["r²SCAN single point, 2 runs (6 atoms): 4 s (98 k-points) and 7 s (432 k-points) on 4 vCPUs (AMD EPYC).", "r²SCAN single point with band energies, 2 runs (6 atoms, 225 k-points): 5 s (bands at 12 k-points) and 13 s (bands at 123 k-points) on 4 vCPUs (AMD EPYC).", "r²SCAN+SOC single point with band energies, 4 runs (6 atoms, 225 k-points): from 13 s (bands at 50 k-points) to 23 s (bands at 125 k-points) on 16 vCPUs, summing to 73 s.", "r²SCAN+SOC single point with band energies, 2 runs (6 atoms, 225 k-points): 17 s (bands at 15 k-points) and 22 s (bands at 7 k-points) on 4 vCPUs (AMD EPYC).", "Gaussian-process model of a hybrid's correction to the bands, 3 runs: 1 to 2 s each on 4 vCPUs (AMD EPYC), summing to 4 s.", "HSE06+SOC single point with band energies, 2 runs (6 atoms, 36 k-points, light settings): 87 s (bands at 25 k-points) and 92 s (bands at 20 k-points) on 16 vCPUs (AMD EPYC).", "BoltzTraP2, band interpolation and Boltzmann transport, 3 runs (6 atoms, 14 bands): from 19 s (189 irreducible k-points) to 20 s (351 irreducible k-points) on 4 vCPUs (Intel Xeon), summing to 58 s.", "Together these used 76 vCPU-minutes."]}}